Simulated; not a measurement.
{"formula": "SiNF", "space_group": "Pmn2_1", "property": "Pockels effect", "method": {"name": "r²SCAN perturbation theory for χ⁽²⁾, the Raman tensors and the Born charges, and r²SCAN+rVV10 finite displacements for the vibrations at Γ, in a clamped cell at 0 K and at low optical frequency", "program": "The DFT code for χ⁽²⁾, the Raman tensors and the refractive indices for the vibrations, the Born charges and the clamped permittivity for the crystal's structure, with our own scripts for combining those by Veithen, Gonze and Ghosez's formula", "known_error": "In our tests on ten bulk crystals with gaps over 1.5 eV in r²SCAN, a main entry was typically 16% from the measured one and 0.6 to 1.3 times it, but three or four times off against films of AlN and GaN, and other entries were rougher."}, "notes": ["r is in Voigt's notation, with x, y and z along a, b and c. Symmetry gives the entries that aren't listed, and all change sign in the inverted crystal.", "Each largest value is over all polarisations of the light and directions of the field. The field's sense, which isn't given, is the one that makes r positive, and its parts' signs follow that.", "A field E changes the refractive index n by −n³rE/2.", "The remaining notes are on the crystal's structure and ground state.", "The gap in r²SCAN+rVV10 is typically 20 to 30% too narrow, by our tests."], "caution": "The crystal's structure or ground state is in some doubt; see the notes after the results.", "structure": {"cell": {"a": 2.892, "b": 4.823, "c": 4.829}, "sites": [["Si", "2a", 0, 0.1114, 0], ["N", "2a", 0, 0.984, 0.3332], ["F", "2a", 0, 0.4399, 0.0243]], "relaxed_in": "r²SCAN+rVV10", "starting_structure": "a calculated one from the Alexandria database"}, "values": {"largest_r_pm_per_V": 1.0, "largest_n3r_pm_per_V": 5.45, "largest_n3r_over_the_permittivity_along_the_field_pm_per_V": 0.89, "of_the_largest_r": {"light_polarised": "along a", "field": "along c", "electrons_part_pm_per_V": 0.37, "ions_part_pm_per_V": 0.63, "clamped_permittivity_along_the_field": 6.15, "vibrations_that_give_most": [{"frequency_cm-1": 447, "part_pm_per_V": 0.71, "kinetic_energy": "59% on N, 24% on Si and 17% on F"}, {"frequency_cm-1": 139, "part_pm_per_V": 0.46, "kinetic_energy": "51% on F, 36% on N and 13% on Si"}, {"frequency_cm-1": 958, "part_pm_per_V": -0.25, "kinetic_energy": "63% on N and 31% on Si"}]}, "r_pm_per_V": {"r13": 1.0, "r51": 0.78, "r33": -0.54, "r42": -0.11, "r23": 0.11}, "electrons_parts_pm_per_V": {"r13": 0.37, "r51": 0.38, "r33": -0.27, "r42": -0.11, "r23": -0.14}, "ions_parts_pm_per_V": {"r13": 0.63, "r51": 0.4, "r33": -0.27, "r42": 0.0, "r23": 0.25}, "refractive_indices_for_light_polarised": {"along a": 1.76, "along b": 1.565, "along c": 1.738}}, "ground_state": {"method": "r²SCAN+rVV10", "program": "dft", "energy_above_hull_meV_per_atom": 13, "magnetic_order": "none"}, "notes_on_the_results": {"notes": ["The electrons' response keeps r²SCAN's own gap, which is about 6.0 eV on its k-mesh, though a mesh can miss the band edges. The cell is clamped, as above its acoustic resonances, so the part that a piezoelectric strain adds is left out.", "The product n³r is largest for about the same light and field as r.", "The ratio of n³r to the clamped permittivity along the field is largest for about the same light and field as r.", "The structure was relaxed with older ones. The vibrations and the Born charges have the older ones too.", "The remaining notes are on the crystal's structure and ground state.", "The crystal lies 13 meV per atom above another structure of this formula, one from our own calculations in space group Pca2_1."]}, "run_times": {"this_property": ["r²SCAN+rVV10 finite-difference Γ-point phonons with their ground state (6 atoms, 128 k-points): 11 s on 16 vCPUs (AMD EPYC).", "r²SCAN DFPT permittivity and Born charges with their ground state (6 atoms, 128 k-points, further k-points of its own for the field's response): 10 s on 4 vCPUs (Intel Xeon 6975P-C).", "r²SCAN DFPT Raman tensors and χ⁽²⁾ with their ground state (6 atoms, 96 k-points, further k-points of its own for the field's response): 42 s on 16 vCPUs (Intel Xeon).", "Together these used 15 vCPU-minutes."]}}